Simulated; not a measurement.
{"step": "NO* → N* + O*", "face": "Mo₅Si₃(110)", "about": "Part of a network of reactions for the thermal atomic layer deposition of Mo5Si3 on itself. The slab was cut from the crystal at rev-vdW-DF2's lattice (a = 9.661, c = 4.905 Å), and is 6.8 Å thick, with its lowest 39% of atoms held and Si outermost. In rev-vdW-DF2 it had the lowest surface energy of 18 endings of 3 low-index faces that aren't polar, each in its smallest cell, at chemical potentials midway between those of the film's equilibria with its two neighbouring solids. In rev-vdW-DF2's tests of this slab with Cl, CO and an adatom, a finer k-mesh than the energies' moved an energy of adsorption by up to 0.01 eV (0.7%), a wider cell (where the site was the same) by 0.010 eV (0.5%), and more held layers by 0.11 eV (5.8%), where the percentages are of those energies' mean size.", "method": "Plane-wave PAW DFT in our DFT code. rev-vdW-DF2 made the structures and vibrations, from starts that learned potentials proposed, and r²SCAN+rVV10, optB88-vdW and RPBE are single points on those structures. optB88-vdW is close kin to rev-vdW-DF2, so their agreement shows little, and RPBE has no dispersion, so it binds large fragments too weakly. A star marks what is adsorbed. Each fragment is alone in its cell on a clean face, where a film that grows is crowded and rough. Energies are electronic, with no zero-point energy unless they say so. The slab is Mo30Si24, with its lowest 21 atoms held, in a cell of 1.01 nm² by 20 Å, with a dipole correction. Its k-mesh is 2×2 shifted for structures and 3×3 for energies, which are extrapolated from a Gaussian smearing of 0.2 eV. Each energy had a search for lower electronic states. rev-vdW-DF2's also tested for a magnet, and the other methods have spin only where it found one. Wavenumbers are with the slab held still, so by the reduced mass the stretch of a bond to one of its atoms is too low, by up to about half where that atom is much the lighter. Reactants and products are each at their lowest found, and apart, from runs that aren't among those timed here. Atoms count as bonded within 1.22 times the sum of their covalent radii plus 0.1 Å, and hollows of different stacking aren't told apart.", "search": "The learned potential PET-MAD began 18 scans and 40 guesses with the bonds half made, and refined the lowest, which it also tried at 24 other places. Another learned potential climbed from 32 copies of the lowest tops. DFT tried 1 of the lowest paths, and a lower one may exist. Moves between sites and conformers are taken to be faster than the step. One calculator jumped between all these structures, which is the likely cause of any warning on its trajectory's energy.", "known_errors": ["Against 15 barriers of small molecules on Ru, Rh, Ir and NiAl, derived from measurements (three are those of functionals that match molecular beams, one of them RPBE), the mean absolute error was 0.41 eV (46% of the mean size) in rev-vdW-DF2, 0.50 (55%) in r²SCAN+rVV10, 0.35 (39%) in optB88-vdW and 0.16 (18%) in RPBE. On average rev-vdW-DF2 put the 7 from the gas 0.56 eV (77%) too low, the 5 splittings on the surface 0.29 eV (31%) too low and the 3 recombinations 0.28 eV (22%) too high. In rev-vdW-DF2, 29 differences between them of over 0.2 eV (0.87 on average) were 58% off, and 86% had the right sign. So rev-vdW-DF2 missed our pass mark (0.2 eV and 25%, with differences under 50% off and 85% right in sign). RPBE met it. Trends between faces are barely tested. No measured case had a halogen, a precursor or a large ligand, or was on Mo or a silicide.", "A random 162 steps were searched again on PET-MAD alone, about three times as hard and from another seed. In rev-vdW-DF2 its top was over 0.1 eV lower (about 14% of a typical barrier) in 24, and that much higher in 11. Only 10 of the lower ones were converged saddles that lead to the products, and those were at most 0.5 eV lower.", "As a test of the program alone, VASP made r²SCAN+rVV10 single points on the same structures for 1099 steps of smaller fragments without spin. Its barriers differed from our DFT code's by a mean 0.004 eV (0.6% of their mean size), and by at most 0.03."], "outcome": "The top is a saddle that was converged on DFT's forces, with a negative curvature along its mode. DFT relaxations from its two sides gave the structures before and after it. Those could stop at 0.05 eV/Å, so either may be a shelf and no true minimum.", "top_above_the_reactants_eV": {"rev-vdW-DF2": 0.33, "r²SCAN+rVV10": 0.4, "optB88-vdW": 0.27, "RPBE": 0.31, "range": "0.13 eV, 40% of their mean size (0.13 eV without RPBE)"}, "reaction_energy_eV": {"rev-vdW-DF2": -2.7, "r²SCAN+rVV10": -2.87, "optB88-vdW": -2.75, "RPBE": -2.61, "range": "0.26 eV, 10% of their mean size (0.17 eV without RPBE)", "signs": "agree"}, "rates": {"about": "By transition-state theory, at kT/h over the highest in free energy of the top and the two sides, with no tunnelling, diffusion or count of equivalent paths. Where two fragments meet, a constant is per site, and is to be multiplied by both coverages. The adsorbate's atoms vibrate harmonically on a rigid slab, with imaginary modes and those under 50 cm⁻¹ raised to that, which understates the entropy of what is loosely bound.", "°C": [200, 300, 400], "forward": {"rev-vdW-DF2_zero_point_change_to_the_top_eV": -0.05, "rev-vdW-DF2_prefactor_over_the_top_at_300_°C_per_s": "1.7e+13", "log10_rate_constant_per_s": {"rev-vdW-DF2": [10.2, 10.8, 11.2], "r²SCAN+rVV10": [9.5, 10.2, 10.7], "optB88-vdW": [10.9, 11.3, 11.7], "RPBE": [10.3, 10.9, 11.3], "range": [1.4, 1.1, 1.0], "range_without_RPBE": [1.4, 1.1, 1.0]}}, "backward": {"rev-vdW-DF2_zero_point_change_to_the_top_eV": -0.04, "rev-vdW-DF2_prefactor_over_the_top_at_300_°C_per_s": "2.5e+13", "log10_rate_constant_per_s": {"rev-vdW-DF2": [-18.5, -12.9, -8.9], "r²SCAN+rVV10": [-21.0, -15.0, -10.7], "optB88-vdW": [-18.3, -12.7, -8.8], "RPBE": [-17.3, -11.9, -8.1], "range": [3.7, 3.1, 2.6], "range_without_RPBE": [2.7, 2.3, 1.9]}}}, "in_rev-vdW-DF2": {"apart": {"NO*": "N to 2 Mo; O to 1 Si", "N*": "N to 2 Mo and 1 Si", "O*": "O to 2 Mo and 1 Si"}, "along_the_path": {"before": {"eV_against_the_top_on_the_structures_mesh": -0.34, "parting_N1–O2_Å": 1.42, "bonded": "N to 2 Mo; O to 1 Si"}, "top": {"eV_against_the_top_on_the_structures_mesh": 0.0, "parting_N1–O2_Å": 1.88, "bonded": "N to 2 Mo; O to 1 Si"}, "after": {"eV_against_the_top_on_the_structures_mesh": -2.5, "parting_N1–O2_Å": 2.44, "bonded": "N to 2 Mo and 1 Si; O to 2 Mo and 1 Si"}}, "at_the_top": {"bonds_to_the_slab_Å": {"N1–Mo(s)": [1.92, 1.92], "O2–Si(s)": [1.63]}, "bader_charge_e": -1.93, "bader_charges_e": {"N1": -0.8, "O2": -1.13}, "work_function_eV": {"clean": 4.92, "with_it": 5.3}, "d_band_centre_of_the_bonded_atoms_when_clean_eV": -0.32, "largest_move_of_a_slab_atom_Å": 0.36, "wavenumbers_cm-1": "384i 155 168 525 541 681", "structure_Å": "N1 0.00 0.00 0.34; O2 1.34 -1.24 0.78; Mo(s) 0.71 1.27 -0.91; Mo(s) -1.22 -0.80 -0.91; Si(s) 1.82 -1.69 -0.72"}}, "run_times": ["a search for a fragment's poses with the learned potential PET-MAD (56 atoms): 104 s on 16 vCPUs (AMD EPYC).", "a search for a step's saddles with the learned potential PET-MAD (56 atoms): 980 s on 16 vCPUs (AMD EPYC).", "rev-vdW-DF2 search for a saddle and its ends in our DFT code, with the learned potential PET-MAD choosing the steps (56 atoms): 251 s on 16 vCPUs (AMD EPYC).", "rev-vdW-DF2 relaxation of a slab in our DFT code (54 atoms): 20 s on 16 vCPUs (AMD EPYC).", "rev-vdW-DF2 single point on a slab in our DFT code, with a search for lower electronic states, 3 runs (54 to 56 atoms): 11 to 158 s each on 16 vCPUs (AMD EPYC).", "r²SCAN+rVV10 single point on a slab in our DFT code, with a search for lower electronic states, 2 runs (54 to 56 atoms): 190 to 215 s each on 16 vCPUs (Intel Xeon).", "optB88-vdW single point on a slab in our DFT code, with a search for lower electronic states, 2 runs (54 to 56 atoms): 24 to 40 s each on 16 vCPUs (AMD EPYC).", "RPBE single point on a slab in our DFT code, with a search for lower electronic states, 2 runs (54 to 56 atoms): 15 to 32 s each on 16 vCPUs (AMD EPYC, Intel Xeon).", "searches for saddles and their ends with a learned potential, and not DFT (56 atoms): 15 s on one shared H100.", "rev-vdW-DF2 force constants of an adsorbate by finite differences in our DFT code (56 atoms): 119 s on 16 vCPUs (Intel Xeon)."]}